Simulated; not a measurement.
{"formula": "Ga2Hf5N3", "space_group": "R-3m", "property": "surface energy and work function", "of": {"face": "(0 0 0 1)", "terminations": ["Hf, with N at 1.27 Å and Hf at 2.53 Å beneath it as cut", "Ga, with Hf at 2.18 Å and N at 3.52 Å beneath it as cut"]}, "method": {"name": "r²SCAN on a slab", "program": "dft", "known_error": "In our r²SCAN tests, work functions were 0.2 eV too low on average and up to 0.7 (37 faces of 16 crystals), and five elements' mean surface energies within 21% of measurement; compounds' are untested."}, "notes": ["The surface stress is rough: in our test on one face of a metal, it went from 0.8 to 1.9 N/m with the mesh and the thickness.", "The cut breaks 34.0 Ga–Hf (2.88 Å) bonds per nm², for the two new faces together.", "The slab's two sides differ, so its energy and stress are their means, and any pair of numbers is in the order of the terminations.", "The slab is bare and stoichiometric. A learned potential (PET-OMat) chose its cut and starting positions, from which r²SCAN relaxed it, with its middle held. A reconstruction may have been missed, and no other thickness was tried.", "The values leave out spin–orbit coupling."], "values": {"mean_surface_energy_J_per_m2": 2.27, "work_function_eV": [4.67, 4.17], "mean_tensile_surface_stress_averaged_over_directions_N_per_m": 2.0, "outer_atoms_move_out_from_slab_middle_A": [{"Hf": -0.02}, {"Ga": 0.01}]}, "structure": {"cell": {"a": 3.19, "c": 49.683}, "sites": [["Ga", "6c", 0, 0, 0.0967], ["Hf", "3a", 0, 0, 0], ["Hf", "6c", 0, 0, 0.1922], ["Hf", "6c", 0, 0, 0.2806], ["N", "3b", 0, 0, 0.5], ["N", "6c", 0, 0, 0.3591]], "relaxed_in": "r²SCAN", "starting_structure": "a calculated one, made by putting other elements into a structure from the Materials Project or the Crystallography Open Database and relaxing it with the learned potential PET-OMat", "slab": {"atoms": 10, "thickness_A": 16.6, "surface_cell": {"a": 3.19, "b": 3.19, "gamma": 120.0}}}, "ground_state": {"method": "r²SCAN", "program": "dft", "energy_above_hull_meV_per_atom": 49, "magnetic_order": "none"}, "notes_on_the_results": {"notes": ["Another cut of this face gives 2.44 J/m², as the mean of its two sides."]}, "run_times": {"this_property": ["The learned potential PET-OMat, first guess at the structure, which DFT may not use (10 atoms): 11 s on 4 vCPUs (AMD EPYC).", "The learned potential PET-OMat, screening and relaxations of candidate slabs, 3 runs (at most 112 atoms): from 36 s (1 face) to 4.9 min (14 faces) on 16 vCPUs, summing to 6.6 min.", "r²SCAN relaxation in a fixed cell (40 atoms, 36 k-points, cell with vacuum, 6 steps): 3.2 min on 16 vCPUs (Intel Xeon).", "r²SCAN single point, 3 runs: from 2.1 min (10 atoms, 1,632 k-points) to 6.8 min (40 atoms, 68 k-points, cell with vacuum) on 4 vCPUs (Intel Xeon), summing to 11 min.", "r²SCAN relaxation in a fixed cell, 2 runs (10 atoms, 144 k-points, cell with vacuum, 3 steps): 15 to 29 s each on 4 vCPUs.", "r²SCAN relaxation in a fixed cell (40 atoms, 36 k-points, cell with vacuum, 6 steps): 89 s on 16 vCPUs (AMD EPYC).", "r²SCAN single point, 3 runs (10 atoms): from 25 s (289 k-points, cell with vacuum) to 96 s (1,156 k-points) on 4 vCPUs (Intel Xeon), summing to 2.6 min.", "r²SCAN single point (40 atoms, 68 k-points, cell with vacuum): 5.4 min on 16 vCPUs (Intel Xeon).", "Together these used 5.4 vCPU-hours.", "These runs were for 4 cuts of its faces together."]}}